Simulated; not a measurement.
{"formula": "Ca2Mg3Cu", "space_group": "P6_3/mmc", "property": "orbital make-up of the electronic states", "method": {"name": "r²SCAN, with Löwdin's projections of the states", "program": "our DFT code", "known_error": "In our tests on 61 crystals, our DFT code and VASP agreed within 0.05 eV on a centre and 1 point on a share nine times in ten, but another choice of orbitals often changes a share by 10 to 60% of itself, and typically moves a centre by 0.1 eV, or by 0.3 for an early metal's d and 0.7 for a metal's p."}, "notes": ["Our DFT code projects the states on free atoms' orbitals, made orthogonal by Löwdin's method, and our own script averages over energy, so counts and shares are approximate.", "A shell's centre is the mean energy of the middle 80% of its filled states, over all its element's atoms, and its marks are the means around their 10% and 90% points. Its count includes its share of the bonds, so a formally empty shell has one too.", "Energies are from the Fermi level, and states are counted down to −12 eV. A shell may have gaps between its marks, so its centre is a mean and needn't be a level. Weight in a distant band can pull a mark far out, and the centre too.", "Densities of states are of both spins, and are converged to about 5%, except beside narrow peaks and in dips. Those at the Fermi level are averaged over about 0.1 eV, so beside a steep edge they take in its tail.", "The empty d shell of Ca is projected on for the shares, and not for the counts.", "The d shell of Ca is wide enough to take in part of the neighbours' states, so its weight at the Fermi level can be too high."], "caution": "Some of these results are doubtful; see the notes after them.", "values": {"filled_shells": {"Cu 3d": {"electrons_per_atom": 9.9, "centre_eV": -2.67, "lower_mark_eV": -2.9, "upper_mark_eV": -2.4}}, "states_at_the_fermi_level_per_eV_per_atom": 0.65, "mean_states_per_eV_per_atom_in_ranges_from_the_fermi_level": {"−1.5 to 0 eV": 0.5, "−0.3 to 0 eV": 0.62, "0 to 0.3 eV": 0.65, "0 to 1.5 eV": 0.63}, "shares_at_the_fermi_level_percent": {"Ca 3d": 41, "Cu 3d": 1, "the rest": 58}, "states_at_the_fermi_level_per_eV_per_atom_of_its_element": {"Ca 3d": 0.79, "Cu 3d": 0.055}}, "structure": {"cell": {"a": 6.058, "c": 9.429}, "sites": [["Ca", "4f", "1/3", "2/3", 0.0574], ["Mg", "6h", 0.8387, 0.6774, 0.25], ["Cu", "2a", 0, 0, 0]], "relaxed_in": "r²SCAN", "starting_structure": "a calculated one from the Alexandria database"}, "ground_state": {"method": "r²SCAN", "program": "our DFT code", "energy_above_hull_meV_per_atom": 56, "magnetic_order": "none"}, "notes_on_the_results": {"notes": ["Within 1.5 eV of the Fermi level the density of states, per eV and atom and averaged over about 0.1 eV, is highest (0.94) at the upper end of that range. Within 1.5 eV of the Fermi level it is lowest (0.39) at −1.10 eV.", "The rest of the states lies in shells that aren't named, such as most elements' outer s, or in no orbital, as between the atoms. At the Fermi level it is so large that the named shells are a poor description. Most metals' empty p shells aren't projected on, so their neighbours' counts and shares take in part of that weight."]}, "run_times": {"this_property": ["Our DFT code, r²SCAN single point with density of states, 2 runs (12 atoms, 196 k-points, 1,183-point k-mesh for the density of states): 15 s each on 16 vCPUs (AMD EPYC).", "Of these, the runs added for the analysis of the shells (methods run: r²SCAN) used 4.0 vCPU-minutes.", "Of these, the runs added for the analysis of the Fermi level (methods run: r²SCAN) used 4.0 vCPU-minutes.", "A calculation may also rest on runs that weren't added for it."]}}